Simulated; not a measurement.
{"formula": "GdRh", "space_group": "Pm-3m", "property": "relaxed structure and ground state", "method": {"name": "PBE+D3", "program": "dft", "in_general": "The crystal is relaxed with density functional theory in a plane-wave PAW code, using PBE+D3, with spin. That is PBE, a GGA functional, with the D3(BJ) correction for dispersion forces. DFT starts from a learned potential's guess (PET-MAD or PET-OMat) where that lies near the starting structure, and from the starting structure too where the guess goes far. A few collinear magnetic orders are tried wherever a moment survives, and the relaxation keeps the starting symmetry unless such an order lowers it. All this is at 0 K, for perfectly ordered crystals, without zero-point energy, spin–orbit coupling or a Hubbard U."}, "caution": "Some of these results are doubtful; see the notes after them.", "values": {"volume_Å3_per_atom": 19.88, "density_g_per_cm3": 10.86, "formation_energy_eV_per_atom": -0.784, "band_gap_eV": 0.0, "magnetic_order": "ferromagnetic", "net_spin_moment_μB_per_formula_unit": 7.02, "largest_atomic_spin_moment_μB": 6.96}, "structure": {"cell": {"a": 3.413}, "sites": [["Gd", "1a", 0, 0, 0], ["Rh", "1b", 0.5, 0.5, 0.5]], "relaxed_in": "PBE+D3", "starting_structure": "a measured one from the Crystallography Open Database", "before_relaxation": {"space_group": "Pm-3m", "cell": {"a": 3.435}, "sites": [["Gd", "1a", 0, 0, 0], ["Rh", "1b", 0.5, 0.5, 0.5]]}}, "measured": ["Measured at an unlisted temperature: a = 3.435 Å (Zeitschrift für Metallkunde 64, 197, 1973; COD 1523669). The relaxed volume is 1.9% smaller."], "notes_on_the_results": {"notes": ["Relaxed GdRh: space group Pm-3m, 2 atoms in the primitive cell, 19.88 Å³ per atom, 10.86 g/cm³", "Neighbours: Gd has 8 Rh at 2.96 Å and 6 Gd at 3.41 Å. Rh has 8 Gd at 2.96 Å and 6 Rh at 3.41 Å.", "Formation energy: −0.784 eV per atom, from hcp Gd (space group P6_3/mmc, antiferromagnetic in PBE+D3, unlike the real metal) and fcc Rh (space group Fm-3m).", "Magnetism: undecided, since the lowest states are too close to rank with confidence. One has opposed spins and no net moment, and the results here are for another, which is ferromagnetic, with a net moment of 7.02 μB per formula unit (μ₀M = 2.057 T). The moments within atomic spheres, whose radii are about 0.4 of each atom's shortest bond and so grow with it, are Gd 6.96, Rh −0.08 μB.", "This is the lowest state found from six collinear starts. On the structure relaxed from parallel spins, rougher runs with fewer k-points give the states these energies in meV per Gd, by the share of Gd–Gd pairs that are opposed: 1/3 at 3.41 Å and 2/3 at 4.83 Å, −0.2; parallel, 0; 2/3 at 3.41 Å and 2/3 at 4.83 Å, +0.4; 1/3 at 3.41 Å and half at 4.83 Å, +1.4; all at 3.41 Å and none at 4.83 Å, +7.9. With each relaxed and with the full k-points, the best other state lies within 0.1 meV per Gd of it. The list leaves out further states, from +2.1 up.", "Band gap (PBE+D3): none, so it is a metal. The density of states at the Fermi level, averaged over about 0.1 eV, is 0.56 per eV per atom. Its spin polarisation is 3%, in favour of the majority spin."]}, "run_times": {"this_calculation": ["PBE+D3 single point, 9 runs (spin-polarised): from 2 s (2 atoms, 256 k-points) to 19 s (8 atoms, 432 k-points, light settings) on 4 vCPUs (AMD EPYC), summing to 52 s.", "PBE+D3 relaxation, 3 runs (2 atoms, spin-polarised): from 11 s (2,000 k-points, 5 steps) to 19 s (5,488 k-points, 4 steps) on 4 vCPUs (AMD EPYC), summing to 45 s.", "PBE+D3 relaxation (4 atoms, 2,744 k-points, spin-polarised, 6 steps): 23 s on 16 vCPUs (AMD EPYC).", "PBE+D3 single point with band energies (2 atoms, 5,488 k-points, bands at 190 k-points, spin-polarised): 11 s on 4 vCPUs (AMD EPYC).", "s-dftd3, D3 dispersion energies at several volumes (2 atoms): 1 s on 4 vCPUs (AMD EPYC).", "Together these used 13 vCPU-minutes."]}}